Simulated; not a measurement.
{"formula": "V12Fe3Co", "space_group": "Pmmm", "property": "orbital make-up of the electronic states", "method": {"name": "r²SCAN, with Löwdin's projections of the states", "program": "our DFT code", "known_error": "In our tests on 61 crystals, our DFT code and VASP agreed within 0.05 eV on a centre and 1 point on a share nine times in ten, but another choice of orbitals often changes a share by 10 to 60% of itself, and typically moves a centre by 0.1 eV, or by 0.3 for an early metal's d and 0.7 for a metal's p."}, "notes": ["Our DFT code projects the states on free atoms' orbitals, made orthogonal by Löwdin's method, and our own script averages over energy, so counts and shares are approximate.", "A shell's centre is the mean energy of the middle 80% of its filled states, over all its element's atoms, and its marks are the means around their 10% and 90% points. Its count includes its share of the bonds, so a formally empty shell has one too.", "Energies are from the Fermi level, and states are counted down to −12 eV, or −17 for V 3d. A shell may have gaps between its marks, so its centre is a mean and needn't be a level. Weight in a distant band can pull a mark far out, and the centre too.", "Densities of states are of both spins, and are converged to about 5%, except beside narrow peaks and in dips. Those at the Fermi level are averaged over about 0.1 eV, so beside a steep edge they take in its tail.", "The rest of the states lies in shells that aren't named, such as most elements' outer s, or in no orbital, as between the atoms. Most metals' empty p shells aren't projected on, so their neighbours' counts and shares take in part of that weight.", "The remaining notes are on the crystal's structure and ground state.", "r²SCAN puts the magnetic metals Cr, Fe and Co too low in energy beside many of their compounds, so one that has been made can seem unstable, most of all where that element is among its competing phases.", "r²SCAN can give a metal moments that are too large, or that the real one lacks, and can choose the wrong order."], "values": {"filled_shells": {"V 3d": {"electrons_per_atom": 4.0, "centre_eV": -1.76, "lower_mark_eV": -3.6, "upper_mark_eV": -0.5}, "Fe 3d": {"electrons_per_atom": 6.8, "centre_eV": -2.2, "lower_mark_eV": -3.5, "upper_mark_eV": -0.6}, "Co 3d": {"electrons_per_atom": 7.8, "centre_eV": -2.2, "lower_mark_eV": -3.4, "upper_mark_eV": -0.9}}, "states_at_the_fermi_level_per_eV_per_atom": 0.72, "mean_states_per_eV_per_atom_in_ranges_from_the_fermi_level": {"−1.5 to 0 eV": 1.44, "−0.3 to 0 eV": 0.8, "0 to 0.3 eV": 0.62, "0 to 1.5 eV": 1.08}, "shares_at_the_fermi_level_percent": {"V 3d": 68, "Fe 3d": 17, "Co 3d": 5, "the rest": 10}, "states_at_the_fermi_level_per_eV_per_atom_of_its_element": {"V 3d": 0.65, "Fe 3d": 0.65, "Co 3d": 0.54}}, "structure": {"cell": {"a": 4.632, "b": 4.632, "c": 9.268}, "sites": [["V", "2i", 0.25, 0, 0], ["V", "2j", 0.2498, 0, 0.5], ["V", "2r", 0, 0.5, 0.126], ["V", "2r", 0, 0.5, 0.3757], ["V", "4v", 0.5, 0.2494, 0.2505], ["Fe", "1f", 0.5, 0.5, 0], ["Fe", "2q", 0, 0, 0.2509], ["Co", "1h", 0.5, 0.5, 0.5]], "relaxed_in": "r²SCAN", "starting_structure": "a guess, made by putting other elements into another crystal's structure, and relaxing or resizing it with learned potentials"}, "ground_state": {"method": "r²SCAN", "program": "our DFT code", "energy_above_hull_meV_per_atom": 10, "magnetic_order": "antiferromagnetic"}, "notes_on_the_results": {"notes": ["Within 1.5 eV of the Fermi level the density of states, per eV and atom and averaged over about 0.1 eV, is highest (2.04) at −1.35 eV. It stays above half of that from −2.18 to −0.38 eV, which reaches beyond those 1.5 eV. Within 1.5 eV of the Fermi level it is lowest (0.58) at +0.20 eV."]}, "run_times": {"this_property": ["Our DFT code, r²SCAN single point with density of states (32 atoms, 192 k-points, 784-point k-mesh for the density of states, spin-polarised): 4.2 min on 16 vCPUs (AMD EPYC)."]}}